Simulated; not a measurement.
{"formula": "MgPt9Ga2", "space_group": "P4/mmm", "property": "relaxed structure and formation energy", "method": {"name": "r²SCAN", "program": "our DFT code", "known_error": "On alloys and other crystals with few anions or none in our tests, it missed measured formation enthalpies by 0.05 eV per atom and volumes by 1.5% on average. Its competing phases and elements may have used any of our builds. Put on one zero, their energies agreed within 0.13 meV per atom in nine of ten, but about one magnetic run in fifty ended in another state."}, "notes": ["A learned potential took the relaxation's first steps, and DFT finished it. No distortion of lower symmetry was looked for, except any that an order of spins or orbitals brings, so the crystal may be unstable against one.", "The values with spin–orbit coupling rest on a further run, with no atom moved. All the others leave it out. In our tests on six compounds, our DFT code and VASP differed by 0.01 eV per atom on average in the coupling's effect on the formation energy.", "The hull is built from a list of measured and predicted phases of these elements, in the same method. Most of those were relaxed by a learned potential and then loosely by DFT, which in a few left the potential's cell as it was.", "In our tests the cohesive energies of 22 transition metals missed by 0.4 eV per atom on average, and a compound carries its elements' errors in proportion.", "The states at the Fermi level are averaged over about 0.1 eV.", "A label such as Pt1 counts that element's sites, in the structure's order.", "The formation energy is relative to hcp Mg, fcc Pt and α-Ga.", "Our list of phases has no other structure of this formula, so none was compared."], "values": {"formation_energy_eV_per_atom": -0.514, "energy_above_hull_meV_per_atom": 14, "cohesive_energy_eV_per_atom": 5.39, "band_gap_eV": 0.0, "states_at_fermi_level_per_eV_per_atom": 0.72, "unenhanced_sommerfeld_coefficient_mJ_per_K2_per_mol_of_atoms": 1.69, "density_g_per_cm3": 17.71, "volume_Å3_per_atom": 15.0, "magnetic_order": "none", "formation_energy_with_spin_orbit_eV_per_atom": -0.482, "band_gap_with_spin_orbit_eV": 0.0, "states_at_fermi_level_with_spin_orbit_per_eV_per_atom": 0.74, "dimensions_of_bonding": 3, "is_polar": false, "nearest_neighbours_Å": {"Pt–Ga": 2.76, "Pt–Pt": 2.76, "Mg–Pt": 2.77}, "neighbours": {"Mg": "12 Pt (4 at 2.77 and 8 at 2.79 Å) [cuboctahedron]", "Pt1": "4 Mg at 2.77 Å and 8 Pt at 2.79 Å [cuboctahedron]", "Pt2": "8 Pt (4 at 2.76 and 4 at 2.77 Å) and 4 Ga at 2.76 Å [cuboctahedron]", "Pt3": "8 Pt at 2.76 Å and 4 Ga at 2.77 Å [cuboctahedron]", "Pt4": "2 Ga at 2.76 Å, 8 Pt (2 at 2.76, 4 at 2.77 and 2 at 2.79 Å) and 2 Mg at 2.79 Å [cuboctahedron]", "Ga": "12 Pt (8 at 2.76 and 4 at 2.77 Å) [cuboctahedron]"}, "shortest_distances_of_other_pairs_Å": {"Ga–Ga": 3.9, "Mg–Mg": 3.92, "Mg–Ga": 3.92}, "lowest_mixture_of_other_formulas": [{"formula": "Pt3Ga", "space_group": "P4/mbm", "share_of_atoms": 0.667, "formation_energy_eV_per_atom": -0.48, "structure_is_from": "the Materials Project"}, {"formula": "MgPt3", "space_group": "Pm-3m", "share_of_atoms": 0.333, "formation_energy_eV_per_atom": -0.625, "structure_is_from": "the Materials Project"}], "energy_above_that_mixture_meV_per_atom": 14}, "structure": {"cell": {"a": 3.915, "c": 11.743}, "sites": [["Mg", "1a", 0, 0, 0], ["Pt", "1c", 0.5, 0.5, 0], ["Pt", "2e", 0, 0.5, 0.5], ["Pt", "2h", 0.5, 0.5, 0.3345], ["Pt", "4i", 0, 0.5, 0.1688], ["Ga", "2g", 0, 0, 0.334]], "relaxed_in": "r²SCAN", "before_relaxation": {"source": "a calculated one, made by putting other elements into a structure from the Materials Project or the Crystallography Open Database and relaxing it with the learned potential PET-OMat", "space_group": "P4/mmm", "cell": {"a": 3.951, "c": 11.805}, "sites": [["Mg", "1a", 0, 0, 0], ["Pt", "1c", 0.5, 0.5, 0], ["Pt", "2e", 0, 0.5, 0.5], ["Pt", "2h", 0.5, 0.5, 0.3341], ["Pt", "4i", 0, 0.5, 0.1686], ["Ga", "2g", 0, 0, 0.3332]]}}, "notes_on_the_results": {"notes": ["The relaxed crystal is itself among the listed phases, one from Alexandria.", "No lower state came from starting with parallel spins."]}, "run_times": {"relaxation_and_ground_state": ["The learned potential PET-MAD, first guess at the structure, which DFT may not use (12 atoms): 15 s on 4 vCPUs (AMD EPYC).", "Our DFT code, r²SCAN single point, 5 runs (12 atoms): from 11 s (243 k-points, light settings) to 22 s (486 k-points) on 4 vCPUs (AMD EPYC), summing to 84 s.", "Our DFT code, r²SCAN relaxation (12 atoms, 196 k-points, 4 steps): 10 s on 16 vCPUs (AMD EPYC).", "Our DFT code, r²SCAN single point with band energies (12 atoms, 256 k-points, bands at 126 k-points): 13 s on 16 vCPUs (AMD EPYC).", "Our DFT code, r²SCAN single point with density of states (12 atoms, 128 k-points, 1,024-point k-mesh for the density of states): 11 s on 16 vCPUs (AMD EPYC).", "Our DFT code, r²SCAN+SOC single point with density of states (12 atoms, 128 k-points, 1,024-point k-mesh for the density of states): 33 s on 16 vCPUs (AMD EPYC).", "Together these used 24 vCPU-minutes."]}}